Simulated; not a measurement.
{"formula": "MgCoTeO6", "space_group": "P-31c", "property": "Bader charges", "method": {"name": "r²SCAN+U (U = 2.3 eV on Co), with Bader's analysis of the density", "program": "our DFT code", "known_error": "In our tests on over 100 crystals, our DFT code's and VASP's mean charges of an element differed by 0.01 e in the median, and by about 0.3 e at most, in perchlorates, where our DFT code's match a calculation with all the electrons."}, "notes": ["A Bader charge is not an oxidation state: in a salt it's usually smaller, and in an alloy it also counts how the atoms share the space.", "Our own script averages the atoms' charges, and gives any maximum of the density on a bond between two like atoms of a non-metal or metalloid to those atoms.", "The values leave out spin–orbit coupling.", "The remaining notes are on the crystal's structure and ground state.", "In our tests on oxides, the gap in r²SCAN with a U missed measured ones by 0.5 eV on average, and was about as often too wide as too narrow.", "r²SCAN+U can choose the wrong magnetic order, or give one to a crystal that really has none."], "values": {"mean_charges_e": {"Mg": 1.79, "Co": 1.71, "Te": 3.44, "O": -1.16}, "mean_basin_volumes_Å3": {"Mg": 5.0, "Co": 6.5, "Te": 8.4, "O": 12.5}}, "structure": {"cell": {"a": 4.929, "c": 9.02}, "sites": [["Mg", "2b", 0, 0, 0], ["Co", "2c", "1/3", "2/3", 0.25], ["Te", "2d", "2/3", "1/3", 0.25], ["O", "12i", 0.0084, 0.3584, 0.1358]], "relaxed_in": "r²SCAN+U (U = 2.3 eV on Co)", "starting_structure": "a calculated one from the Alexandria database"}, "ground_state": {"method": "r²SCAN+U", "program": "our DFT code", "energy_above_hull_meV_per_atom": 46, "magnetic_order": "antiferromagnetic"}, "run_times": {"this_property": ["Our DFT code, r²SCAN+U single point with Bader charges (36 atoms, 128 k-points, spin-polarised): 65 s on 16 vCPUs (AMD EPYC)."]}}